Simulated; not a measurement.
{"material": "NaNbO₃/Ca₀.₅Pb₀.₅SnO₃ on SrTiO₃(001)", "family": "junctions of perovskite oxides", "design": {"substrate": "SrTiO3", "face": "001", "first": "NaNbO3", "second": "Ca0.5Pb0.5SnO3"}, "junction": "NaNbO₃/Ca₀.₅Pb₀.₅SnO₃ on SrTiO₃(001)", "structure": "perovskite", "substrate": "SrTiO₃", "face": "(001)", "method": {"program": "dft", "version": "0.2.0 for most permittivities and relaxations of superlattices", "settings": "PAW at 520 eV. Each layer is relaxed in r²SCAN as a strained bulk crystal. Its band edges are those of a dielectric-dependent hybrid, which is PBE0 with its share of exact exchange set once to the inverse of the layer's electronic permittivity in r²SCAN. r²SCAN adds the shifts from a finer k-mesh and from spin–orbit coupling. The potentials at the atoms of an r²SCAN superlattice line up the two layers, whose middles are held while the interfaces relax, and the barriers are the mean of its two interfaces'."}, "check_against_measurements": {"summary": "The barrier for holes was compared with five measured junctions (Schafranek et al., 2011; Treske et al., 2015; Baniecki et al., 2017; Kim et al., 2019; Hoffmann et al., 2026), which are too few for a verdict. Two of the five are photoemission values that their authors think 0.3 and 0.4 eV too small, and two more junctions were left out since laboratories disagree. Its mean error was 0.58 eV in a value, more than the measured values' mean size of 0.34 eV, and 0.43 eV in a change between two junctions, which beats predicting no change (0.73 eV) only through one of the five. Two barriers calculated as 1.1 eV were measured as 0.16 and 0.30 eV, and one calculated as −0.54 eV as 0.15 eV. HSE06, which hadn't been chosen beforehand, did better on the same five, with 0.37 eV in a value and 0.16 eV in a change. The barrier for electrons did worse than predicting no change, with a mean error of 1.2 eV on six junctions, whose values were derived from valence offsets and gaps, or from tunnelling fits that their authors call underestimates (Kim et al., 2017 and 2019; Cho et al., 2021). Alloys and the gaps are unchecked.", "properties": {"barrier for holes": {"bar": "missed, with too few cases, an error in a change of 0.43 eV, against a bar of 0.35 and 0.73 for predicting no change, and an error in a value of 0.58 eV, against a bar of 0.17", "least_change_taken_as_resolved": "0.75 eV"}}, "failed": {"barrier for electrons": "an error in a change of 0.83 eV, against a bar of 0.13 and 0.27 for predicting no change"}}, "warnings": "An alloy is one small ordered cell, the interfaces are undoped, and the atoms don't vibrate. Whether a layer could be grown, or would relax its strain, separate or take another structure, is untested. Each bulk layer keeps a centre of inversion, so a ferroelectric is calculated unpolarised. The superlattice's free planes can polarise. In five junctions with a titanate, barring their moves in the plane changed the r²SCAN line-up by up to 0.05 eV. Relaxed in the DFT code's r²SCAN, eleven alloys' lattice constants lay from 0.1% below to 0.8% above the interpolated ones, so an alloy's strains can be out by that much. Two B cations in equal amounts are in rock-salt order, whose gap may be far from a random alloy's. The layers share an AO plane at one interface and a BO₂ plane at the other, and the barriers are the mean of the two. Those planes leave no charge even where the cations' valences differ, so any electron gas is left out.", "definitions": "The barrier for electrons is the second layer's conduction edge less the first's, and that for holes is the first's valence edge less the second's. Of the four methods, the last is the result, and the only one that the check against measurements speaks of. The substrate only sets the lattice in the plane. Strain is positive under tension, against a lattice that in an alloy is interpolated linearly between calculated ones.", "barriers_from_the_first_layer_into_the_second_eV": {"r²SCAN": {"electrons": 1.037, "holes": -1.038}, "HSE06": {"electrons": 0.985, "holes": -1.234}, "dielectric-dependent hybrid": {"electrons": 1.045, "holes": -1.009}, "that hybrid with spin–orbit coupling": {"electrons": 1.051, "holes": -1.018}}, "calculated_alignment": "staggered (type II)", "layers": [{"material": "NaNbO₃", "is_an_ordered_model_of_an_alloy": false, "strains_along_the_cell_vectors_in_the_plane_percent": [0.58, 0.58], "principal_strains_in_the_plane_percent": [0.58, 0.58], "strain_along_the_growth_percent": -0.08, "mean_bonds_A": {"Nb–O": 1.987}, "mean_B_O_B_angles_degrees": {"in the plane": 157.9, "across the plane": 157.0}, "electronic_permittivity_r2scan": 5.57, "share_of_exact_exchange": 0.179, "orbitals_of_the_edges_r2scan": {"valence": {"O 2p": 0.995}, "conduction": {"O 2p": 0.017, "Nb 4d": 0.983}}, "gap_eV": {"r²SCAN": 2.445, "HSE06": 3.356, "dielectric-dependent hybrid": 3.496, "that hybrid with spin–orbit coupling": 3.481}, "structure_before_relaxing_A": {"symbols": ["O", "O", "O", "O", "O", "O", "O", "O", "O", "O", "O", "O", "Nb", "Nb", "Nb", "Nb", "Na", "Na", "Na", "Na"], "cell": [[5.524, 0.0, 0.0], [0.0, 5.524, 0.0], [0.0, 0.0, 7.739973]], "positions": [[1.2429, 1.5191, -0.193496], [4.0049, 1.2429, 0.193496], [1.5191, 4.2811, -0.193496], [4.2811, 4.0049, 0.193496], [0.276205, 0.0, 1.934993], [2.485795, 2.762, 1.934993], [1.2429, 1.5191, 4.063482], [4.0049, 1.2429, 3.67649], [1.5191, 4.2811, 4.063482], [4.2811, 4.0049, 3.67649], [-0.276205, 0.0, 5.804979], [3.038205, 2.762, 5.804979], [0.0, 0.0, 0.0], [2.762, 2.762, 0.0], [0.0, 0.0, 3.869986], [2.762, 2.762, 3.869986], [2.762, 0.0, 1.934993], [0.0, 2.762, 1.934993], [2.762, 0.0, 5.804979], [0.0, 2.762, 5.804979]]}, "structure_after_relaxing_A": {"symbols": ["O", "O", "O", "O", "O", "O", "O", "O", "O", "O", "O", "O", "Nb", "Nb", "Nb", "Nb", "Na", "Na", "Na", "Na"], "cell": [[5.524, 0.0, 0.0], [0.0, 5.524, 0.0], [0.0, 0.0, 7.760897]], "positions": [[1.195829, 1.563881, 7.481684], [3.957829, 1.198119, 0.279214], [1.566171, 4.325881, 7.481684], [4.328171, 3.960119, 0.279214], [0.389009, 0.071284, 1.940224], [2.372991, 2.833284, 1.940224], [1.195829, 1.563881, 4.159662], [3.957829, 1.198119, 3.601235], [1.566171, 4.325881, 4.159662], [4.328171, 3.960119, 3.601235], [5.134991, -0.071284, 5.820673], [3.151009, 2.690716, 5.820673], [0.0, 0.0, 0.0], [2.762, 2.762, 0.0], [0.0, 0.0, 3.880449], [2.762, 2.762, 3.880449], [2.787286, -0.127807, 1.940224], [-0.025286, 2.634193, 1.940224], [2.736714, 0.127807, 5.820673], [0.025286, 2.889807, 5.820673]]}}, {"material": "Ca₀.₅Pb₀.₅SnO₃", "is_an_ordered_model_of_an_alloy": true, "strains_along_the_cell_vectors_in_the_plane_percent": [-2.68, -2.68], "principal_strains_in_the_plane_percent": [-2.68, -2.68], "strain_along_the_growth_percent": 2.73, "mean_bonds_A": {"Sn–O": 2.05}, "mean_B_O_B_angles_degrees": {"in the plane": 150.2, "across the plane": 156.4}, "electronic_permittivity_r2scan": 4.67, "share_of_exact_exchange": 0.214, "orbitals_of_the_edges_r2scan": {"valence": {"O 2s": 0.007, "O 2p": 0.673, "Sn 5p": 0.01, "Pb 6s": 0.303, "Pb 6p": 0.006}, "conduction": {"O 2s": 0.153, "O 2p": 0.256, "Sn 5s": 0.509, "Ca 4s": 0.026, "Pb 6s": 0.05}}, "gap_eV": {"r²SCAN": 2.443, "HSE06": 3.106, "dielectric-dependent hybrid": 3.533, "that hybrid with spin–orbit coupling": 3.514}, "structure_before_relaxing_A": {"symbols": ["O", "O", "O", "O", "O", "O", "O", "O", "O", "O", "O", "O", "Sn", "Sn", "Sn", "Sn", "Ca", "Pb", "Ca", "Pb"], "cell": [[5.524, 0.0, 0.0], [0.0, 5.524, 0.0], [0.0, 0.0, 8.158804]], "positions": [[1.2429, 1.5191, -0.203972], [4.0049, 1.2429, 0.203972], [1.5191, 4.2811, -0.203972], [4.2811, 4.0049, 0.203972], [0.276197, 0.0, 2.039701], [2.485803, 2.762, 2.039701], [1.2429, 1.5191, 4.283374], [4.0049, 1.2429, 3.87543], [1.5191, 4.2811, 4.283374], [4.2811, 4.0049, 3.87543], [-0.276197, 0.0, 6.119103], [3.038197, 2.762, 6.119103], [0.0, 0.0, 0.0], [2.762, 2.762, 0.0], [0.0, 0.0, 4.079402], [2.762, 2.762, 4.079402], [2.762, 0.0, 2.039701], [0.0, 2.762, 2.039701], [2.762, 0.0, 6.119103], [0.0, 2.762, 6.119103]]}, "structure_after_relaxing_A": {"symbols": ["O", "O", "O", "O", "O", "O", "O", "O", "O", "O", "O", "O", "Sn", "Sn", "Sn", "Sn", "Ca", "Pb", "Ca", "Pb"], "cell": [[5.524, 0.0, 0.0], [0.0, 5.524, 0.0], [0.0, 0.0, 8.246404]], "positions": [[1.119544, 1.637755, 7.959449], [3.819202, 1.064429, 0.355692], [1.704798, 4.459571, 7.890712], [4.404456, 3.886245, 0.286954], [0.461019, -0.030329, 2.061601], [2.415199, 2.960465, 2.061601], [1.119544, 1.637755, 4.410156], [3.819202, 1.064429, 3.76751], [1.704798, 4.459571, 4.478894], [4.404456, 3.886245, 3.836248], [5.062981, 0.030329, 6.184803], [3.108801, 2.563535, 6.184803], [-0.0, -0.0, 0.0], [2.762, 2.762, 0.0], [-0.0, -0.0, 4.123202], [2.762, 2.762, 4.123202], [2.797158, -0.202696, 2.061601], [-0.016722, 2.631169, 2.061601], [2.726842, 0.202696, 6.184803], [0.016722, 2.892831, 6.184803]]}}], "superlattice": {"thicknesses_A": {"Ca₀.₅Pb₀.₅SnO₃": 22.7, "NaNbO₃": 25.2}, "atoms_held": [1, 3, 6, 8, 11, 14, 17, 20, 23, 26, 29, 31, 34, 36, 39, 42, 45, 48, 51, 53, 56, 59, 63, 66, 70, 73, 76, 79, 82, 85, 89, 92, 95, 98, 102, 105, 108, 111, 115, 118], "structure_before_relaxing_A": {"symbols": ["O", "O", "O", "O", "O", "O", "O", "O", "O", "O", "O", "O", "O", "O", "O", "O", "O", "O", "O", "O", "O", "O", "O", "O", "O", "O", "O", "O", "O", "O", "O", "O", "O", "Sn", "Sn", "Sn", "Sn", "Sn", "Sn", "Sn", "Sn", "Sn", "Sn", "Sn", "Ca", "Ca", "Ca", "Pb", "Pb", "Pb", "Ca", "Ca", "Pb", "Pb", "Pb", "O", "O", "O", "O", "O", "O", "O", "O", "O", "O", "O", "O", "O", "O", "O", "O", "O", "O", "O", "O", "O", "O", "O", "O", "O", "O", "O", "O", "O", "O", "O", "O", "O", "O", "O", "O", "O", "O", "O", "Nb", "Nb", "Nb", "Nb", "Nb", "Nb", "Nb", "Nb", "Nb", "Nb", "Nb", "Nb", "Nb", "Na", "Na", "Na", "Na", "Na", "Na", "Na", "Na", "Na", "Na", "Na", "Na", "Na"], "cell": [[5.524, 0.0, 0.0], [0.0, 5.524, 0.0], [0.0, 0.0, 47.900526]], "positions": [[1.119544, 1.637755, 47.613571], [1.119544, 1.637755, 7.959449], [1.119544, 1.637755, 16.205853], [3.819202, 1.064429, 8.602096], [3.819202, 1.064429, 16.8485], [1.704798, 4.459571, 47.544834], [1.704798, 4.459571, 7.890712], [1.704798, 4.459571, 16.137116], [4.404456, 3.886245, 8.533358], [4.404456, 3.886245, 16.779762], [0.461019, 5.493671, 2.061601], [0.461019, 5.493671, 10.308005], [0.461019, 5.493671, 18.554409], [2.415199, 2.960465, 2.061601], [2.415199, 2.960465, 10.308005], [2.415199, 2.960465, 18.554409], [1.119544, 1.637755, 4.410156], [1.119544, 1.637755, 12.65656], [1.119544, 1.637755, 20.902964], [3.819202, 1.064429, 3.76751], [3.819202, 1.064429, 12.013914], [3.819202, 1.064429, 20.260318], [1.704798, 4.459571, 4.478894], [1.704798, 4.459571, 12.725298], [1.704798, 4.459571, 20.971702], [4.404456, 3.886245, 3.836248], [4.404456, 3.886245, 12.082652], [4.404456, 3.886245, 20.329056], [5.062981, 0.030329, 6.184803], [5.062981, 0.030329, 14.431207], [3.108801, 2.563535, 6.184803], [3.108801, 2.563535, 14.431207], [3.108801, 2.563535, 22.677611], [0.0, 0.0, 0.0], [0.0, 0.0, 8.246404], [0.0, 0.0, 16.492808], [2.762, 2.762, 8.246404], [2.762, 2.762, 16.492808], [0.0, 0.0, 4.123202], [0.0, 0.0, 12.369606], [0.0, 0.0, 20.61601], [2.762, 2.762, 4.123202], [2.762, 2.762, 12.369606], [2.762, 2.762, 20.61601], [2.797158, 5.321304, 2.061601], [2.797158, 5.321304, 10.308005], [2.797158, 5.321304, 18.554409], [5.507278, 2.631169, 2.061601], [5.507278, 2.631169, 10.308005], [5.507278, 2.631169, 18.554409], [2.726842, 0.202696, 6.184803], [2.726842, 0.202696, 14.431207], [0.016722, 2.892831, 6.184803], [0.016722, 2.892831, 14.431207], [0.016722, 2.892831, 22.677611], [1.195829, 1.563881, 24.338622], [1.195829, 1.563881, 32.099519], [1.195829, 1.563881, 39.860416], [3.957829, 1.198119, 24.897049], [3.957829, 1.198119, 32.657946], [3.957829, 1.198119, 40.418843], [3.957829, 1.198119, 0.279214], [1.566171, 4.325881, 24.338622], [1.566171, 4.325881, 32.099519], [1.566171, 4.325881, 39.860416], [4.328171, 3.960119, 24.897049], [4.328171, 3.960119, 32.657946], [4.328171, 3.960119, 40.418843], [4.328171, 3.960119, 0.279214], [0.389009, 0.071284, 26.558059], [0.389009, 0.071284, 34.318956], [0.389009, 0.071284, 42.079853], [2.372991, 2.833284, 26.558059], [2.372991, 2.833284, 34.318956], [2.372991, 2.833284, 42.079853], [1.195829, 1.563881, 28.777497], [1.195829, 1.563881, 36.538394], [1.195829, 1.563881, 44.299291], [3.957829, 1.198119, 28.21907], [3.957829, 1.198119, 35.979967], [3.957829, 1.198119, 43.740864], [1.566171, 4.325881, 28.777497], [1.566171, 4.325881, 36.538394], [1.566171, 4.325881, 44.299291], [4.328171, 3.960119, 28.21907], [4.328171, 3.960119, 35.979967], [4.328171, 3.960119, 43.740864], [5.134991, 5.452716, 22.677611], [5.134991, 5.452716, 30.438508], [5.134991, 5.452716, 38.199405], [5.134991, 5.452716, 45.960302], [3.151009, 2.690716, 30.438508], [3.151009, 2.690716, 38.199405], [3.151009, 2.690716, 45.960302], [0.0, 0.0, 24.617835], [0.0, 0.0, 32.378732], [0.0, 0.0, 40.139629], [2.762, 2.762, 24.617835], [2.762, 2.762, 32.378732], [2.762, 2.762, 40.139629], [2.762, 2.762, -0.0], [0.0, 0.0, 28.498284], [0.0, 0.0, 36.259181], [0.0, 0.0, 44.020078], [2.762, 2.762, 28.498284], [2.762, 2.762, 36.259181], [2.762, 2.762, 44.020078], [2.787286, 5.396193, 26.558059], [2.787286, 5.396193, 34.318956], [2.787286, 5.396193, 42.079853], [5.498714, 2.634193, 26.558059], [5.498714, 2.634193, 34.318956], [5.498714, 2.634193, 42.079853], [2.736714, 0.127807, 22.677611], [2.736714, 0.127807, 30.438508], [2.736714, 0.127807, 38.199405], [2.736714, 0.127807, 45.960302], [0.025286, 2.889807, 30.438508], [0.025286, 2.889807, 38.199405], [0.025286, 2.889807, 45.960302]]}, "structure_after_relaxing_A": {"symbols": ["O", "O", "O", "O", "O", "O", "O", "O", "O", "O", "O", "O", "O", "O", "O", "O", "O", "O", "O", "O", "O", "O", "O", "O", "O", "O", "O", "O", "O", "O", "O", "O", "O", "Sn", "Sn", "Sn", "Sn", "Sn", "Sn", "Sn", "Sn", "Sn", "Sn", "Sn", "Ca", "Ca", "Ca", "Pb", "Pb", "Pb", "Ca", "Ca", "Pb", "Pb", "Pb", "O", "O", "O", "O", "O", "O", "O", "O", "O", "O", "O", "O", "O", "O", "O", "O", "O", "O", "O", "O", "O", "O", "O", "O", "O", "O", "O", "O", "O", "O", "O", "O", "O", "O", "O", "O", "O", "O", "O", "Nb", "Nb", "Nb", "Nb", "Nb", "Nb", "Nb", "Nb", "Nb", "Nb", "Nb", "Nb", "Nb", "Na", "Na", "Na", "Na", "Na", "Na", "Na", "Na", "Na", "Na", "Na", "Na", "Na"], "cell": [[5.524, 0.0, 0.0], [0.0, 5.524, 0.0], [0.0, 0.0, 47.900526]], "positions": [[1.139936, 1.685594, 47.662317], [1.119544, 1.637755, 7.959449], [1.117448, 1.640984, 16.214443], [3.819202, 1.064429, 8.602096], [3.814703, 1.063479, 16.833073], [1.669923, 4.391994, 47.68835], [1.704798, 4.459571, 7.890712], [1.704276, 4.464045, 16.135159], [4.404456, 3.886245, 8.533358], [4.404499, 3.887056, 16.751934], [0.462832, 5.517677, 2.071822], [0.461019, 5.493671, 10.308005], [0.444697, 5.478611, 18.537951], [2.430137, 2.921167, 2.04441], [2.415199, 2.960465, 10.308005], [2.440911, 2.973937, 18.544367], [1.110074, 1.643788, 4.413059], [1.119544, 1.637755, 12.65656], [1.082787, 1.664233, 20.807942], [3.817811, 1.069102, 3.762897], [3.819202, 1.064429, 12.013914], [3.839815, 1.064849, 20.202774], [1.698511, 4.461782, 4.46717], [1.704798, 4.459571, 12.725298], [1.658551, 4.40274, 20.960378], [4.389132, 3.898294, 3.820409], [4.404456, 3.886245, 12.082652], [4.430242, 3.849327, 20.422824], [5.060289, 0.033905, 6.185067], [5.062981, 0.030329, 14.431207], [3.104084, 2.566433, 6.18051], [3.108801, 2.563535, 14.431207], [3.059314, 2.577076, 22.691399], [-0.002465, 0.01895, 0.030219], [0.0, 0.0, 8.246404], [-0.005279, 0.001523, 16.48186], [2.762, 2.762, 8.246404], [2.763377, 2.765303, 16.48638], [-0.006359, 0.005073, 4.126708], [0.0, 0.0, 12.369606], [0.00649, -0.001863, 20.591407], [2.754082, 2.760454, 4.113832], [2.762, 2.762, 12.369606], [2.764293, 2.738382, 20.60466], [2.800355, 5.30577, 2.053477], [2.797158, 5.321304, 10.308005], [2.77809, 5.331301, 18.523791], [5.5011, 2.651124, 2.049996], [5.507278, 2.631169, 10.308005], [5.512643, 2.636943, 18.552684], [2.723104, 0.202141, 6.180188], [2.726842, 0.202696, 14.431207], [0.012976, 2.890884, 6.186071], [0.016722, 2.892831, 14.431207], [0.055075, 2.920934, 22.568524], [1.209307, 1.557361, 24.497559], [1.195829, 1.563881, 32.099519], [1.170957, 1.613802, 39.866515], [3.960284, 1.173581, 24.955819], [3.957829, 1.198119, 32.657946], [3.935348, 1.206865, 40.42108], [3.852178, 1.171593, 0.415675], [1.62578, 4.346377, 24.33885], [1.566171, 4.325881, 32.099519], [1.59265, 4.371427, 39.861229], [4.390624, 3.906353, 24.867568], [4.328171, 3.960119, 32.657946], [4.34282, 3.964183, 40.423084], [4.302869, 3.947797, 0.339318], [0.367327, -0.013761, 26.581005], [0.389009, 0.071284, 34.318956], [0.382886, 0.077281, 42.078871], [2.404183, 2.893099, 26.570822], [2.372991, 2.833284, 34.318956], [2.371641, 2.849394, 42.083762], [1.147115, 1.616736, 28.747395], [1.195829, 1.563881, 36.538394], [1.179567, 1.563886, 44.306614], [3.916803, 1.166028, 28.220649], [3.957829, 1.198119, 35.979967], [3.923979, 1.150227, 43.727614], [1.588909, 4.3631, 28.812494], [1.566171, 4.325881, 36.538394], [1.6051, 4.321772, 44.311898], [4.349602, 3.935141, 28.263229], [4.328171, 3.960119, 35.979967], [4.367209, 3.898628, 43.743756], [5.170502, 5.55948, 22.691714], [5.131022, 5.457577, 30.445122], [5.134991, 5.452716, 38.199405], [5.115575, 5.427362, 45.935113], [3.140839, 2.673978, 30.443445], [3.151009, 2.690716, 38.199405], [3.170778, 2.646376, 45.980627], [-0.046558, 0.10598, 24.636889], [0.0, 0.0, 32.378732], [0.020781, -0.112684, 40.161214], [2.775432, 2.867803, 24.631625], [2.762, 2.762, 32.378732], [2.742841, 2.653068, 40.127742], [2.744331, 2.766903, -0.041515], [0.140589, 0.02256, 28.534933], [0.0, 0.0, 36.259181], [-0.033687, 0.122885, 44.060126], [2.905812, 2.741188, 28.484793], [2.762, 2.762, 36.259181], [2.784449, 2.879787, 43.992242], [2.780882, 5.415708, 26.592116], [2.787286, 5.396193, 34.318956], [2.769636, 5.394697, 42.050775], [5.586981, 2.720326, 26.609321], [5.498714, 2.634193, 34.318956], [5.507159, 2.614169, 42.050752], [2.737386, 0.156957, 22.594537], [2.791543, 0.116263, 30.474954], [2.736714, 0.127807, 38.199405], [2.729676, 0.177566, 45.942398], [0.066145, 2.918323, 30.456854], [0.025286, 2.889807, 38.199405], [0.035459, 2.978061, 45.920137]]}}, "run_times": ["r²SCAN relaxation of a strained layer in the DFT code, 4 runs (20 atoms): 50 to 98 s each on 16 vCPUs (AMD EPYC, Intel Xeon).", "r²SCAN bands and permittivity of a strained layer in the DFT code, 2 runs (20 atoms): 47 to 67 s each on 16 vCPUs (AMD EPYC).", "r²SCAN, HSE06, dielectric-dependent hybrid and spin–orbit levels of a strained layer in the DFT code, 2 runs (20 atoms): 86 to 206 s each on 16 vCPUs (AMD EPYC).", "r²SCAN relaxation of the superlattice (120 atoms): 368 s on 16 vCPUs (AMD EPYC)."]}